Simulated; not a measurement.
{"formula": "SrMg4Pt2", "space_group": "P4_2/mnm", "property": "electric field gradients and quadrupole couplings", "method": {"name": "r²SCAN", "program": "dft", "known_error": "These runs use's own PAW data, which differ from the ground state's."}, "notes": ["The gradients are for atoms at rest. Vzz is the tensor's principal value of largest size. A coupling is the size of eQVzz/h, for the isotope's tabulated quadrupole moment Q (Stone, IAEA, INDC(NDS)-0833, 2021).", "Spin–orbit coupling is left out, which can move the gradients at and beside Pt. In our tests it moved some heavy elements' by next to nothing, and Bi's in Bi₂Se₃ by over half.", "We haven't compared a gradient at Pt with measurement, so the known error doesn't cover it."], "caution": "Some of these results are doubtful; see the notes after them.", "values": {"sites": {"Sr": {"Vzz_1e21_V_per_m2": 2.77, "asymmetry": 0.07, "isotope": "87Sr", "quadrupole_coupling_size_MHz": 20.4, "highest_NQR_line_MHz": 3.4}, "Mg": {"Vzz_1e21_V_per_m2": 1.86, "asymmetry": 0.47, "isotope": "25Mg", "quadrupole_coupling_size_MHz": 8.93, "highest_NQR_line_MHz": 2.58}, "Pt": {"Vzz_1e21_V_per_m2": 14.7, "asymmetry": 0.89, "Vzz_axis": "at right angles to c"}}}, "structure": {"cell": {"a": 8.286, "c": 4.35}, "sites": [["Sr", "2a", 0, 0, 0], ["Mg", "8i", 0.165, 0.5878, 0], ["Pt", "4f", 0.2746, 0.2746, 0]], "relaxed_in": "r²SCAN", "starting_structure": "a calculated one from the Alexandria database"}, "ground_state": {"method": "r²SCAN", "program": "dft", "energy_above_hull_meV_per_atom": 9, "magnetic_order": "none"}, "notes_on_the_results": {"notes": ["By Löwdin's projections in the DFT code, Pt's d orbitals hold 9.46 electrons, and dxy + dx²−y² − (dxz + dyz)/2 − dz² is 0.00, with z along the axis of Vzz. These counts move charge from anions to cations, so they compare only between sites with like neighbours, and to about 0.03 electron. A positive imbalance makes Vzz more positive, but uneven p orbitals, which aren't counted, often outweigh it.", "The gradient at Pt is what is left of large parts that cancel.", "At Sr and Mg, a coarser mesh of k-points may change the gradient by up to a quarter, or by 0.04 × 10²¹ V/m² where it is small.", "Where the asymmetry is near 1, Vzz's sign and axis say little."]}, "run_times": {"this_property": ["r²SCAN single point with electric field gradients (14 atoms, 648 k-points): 37 s on 4 vCPUs (Intel Xeon).", "r²SCAN single point with electric field gradients on a coarser k-mesh as a check (14 atoms, 300 k-points): 20 s on 4 vCPUs (AMD EPYC).", "r²SCAN single point (14 atoms, 300 k-points): 34 s on 4 vCPUs (AMD EPYC).", "Together these used 6.1 vCPU-minutes."]}}